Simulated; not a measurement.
{"formula": "CaTiTeO6", "space_group": "P-31c", "property": "effective masses", "method": {"name": "r²SCAN without spin–orbit coupling or phonons, as the bare bands' conductivity masses, averaged over each edge's carriers at 300 K", "program": "The DFT code and BoltzTraP2 26.3.1", "known_error": "We have no test on bands as narrow as its holes', whose masses depend strongly on the functional, and whose real carriers often hop as small polarons, while in our tests the electrons' masses of 12 semiconductors were 8% off HSE06's."}, "notes": ["A carrier's mass is the harmonic mean over directions.", "The distance to the next band is the least at one k-point, among the states within 0.1 eV of the edge.", "Coordinates of k are in the reciprocal axes of the conventional cell.", "The remaining notes are on the crystal's structure and ground state.", "In a wide-gap oxide of Ti, V, Nb, Ta, Mo or W, the gap in r²SCAN is typically 0 to 15% below the measured edge of absorption, by our tests."], "values": {"electron_mass_mₑ": 1.3, "electron_masses_by_direction_mₑ": {"in the ab plane": 0.91, "along c": 8.8}, "electron_density_of_states_mass_mₑ": 1.8, "effective_density_of_conduction_states_at_300_K_per_cm3": 6e+19, "conduction_bottom_at": "Γ", "distance_to_the_next_conduction_band_eV": 0.0, "hole_mass_mₑ": 7.5, "hole_masses_by_direction_mₑ": {"in the ab plane": 6.8, "along c": 9.8}, "hole_density_of_states_mass_mₑ": 17, "effective_density_of_valence_states_at_300_K_per_cm3": 1.8e+21, "valence_top_at": "near k = (0.43, 0, 0)", "distance_to_the_next_valence_band_eV": 0.0}, "structure": {"cell": {"a": 5.161, "c": 10.01}, "sites": [["Ca", "2b", 0, 0, 0], ["Ti", "2c", "1/3", "2/3", 0.25], ["Te", "2d", "2/3", "1/3", 0.25], ["O", "12i", 0.0062, 0.3759, 0.6434]], "relaxed_in": "r²SCAN", "starting_structure": "a calculated one from the Alexandria database"}, "ground_state": {"method": "r²SCAN", "program": "dft", "energy_above_hull_meV_per_atom": 0, "magnetic_order": "none"}, "run_times": {"this_property": ["r²SCAN single point with band energies (18 atoms, 48 k-points, bands at 35 k-points): 14 s on 4 vCPUs (AMD EPYC).", "r²SCAN single point with band energies, 4 runs (18 atoms, 48 k-points): from 14 s (bands at 218 k-points) to 31 s (bands at 320 k-points) on 16 vCPUs (AMD EPYC), summing to 88 s.", "BoltzTraP2, band interpolation and Boltzmann transport (18 atoms, 8 bands, 414 irreducible k-points): 9 s on 4 vCPUs (AMD EPYC).", "Together these used 25 vCPU-minutes."]}}